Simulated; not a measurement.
{"material": "amorphous B₅₆Si₂₂H₁₄O₈ at 1.694 g/cm³", "family": "covalent amorphous films", "design": {"base": "B", "second": "H", "second_percent": 14, "third": "O", "third_percent": 8, "fourth": "Si", "fourth_percent": 22, "packing": 73}, "nominal_atomic_percent": {"B": 56.0, "H": 14.0, "O": 8.0, "Si": 22.0}, "method": "One cell of this glass, which learned potentials quenched from the melt and DFT then relaxed. One cell's values scatter about the glass's. Springs hindered gas molecules from forming while it was hot, and O from bonding to C or H. The density is an input. So fast a quench leaves far more dangling bonds than a real film has, and the composition may really crystallise or unmix. VASP then calculated the cells in r²SCAN+rVV10 at one k-point, without spin. A cell counts as relaxed if no force is over 0.15 eV/Å. A learned potential proposes how the ions follow a strain or a field, and directions in which it slides are pinned. That can leave one cell's modulus a fifth too high. The moduli are Voigt's averages, an upper bound. Neighbours are counted within 0.4 Å of the sum of their covalent radii but not across four-membered rings, and their means are over the atoms other than hydrogen. The mean bond length averages each kind of bond's median, and leaves out bonds to hydrogen. The formation energy is from the elements' crystals and molecules, whose runs had their own cutoff and k-meshes, with no correction. The electrons' responses are plain r²SCAN's. The spectrum is of independent electrons on a finer mesh, with the empty bands raised by HSE06's shift. The index is at 633 nm, from ε∞ in a finite field, with that spectrum's dispersion. A defect's absorption can pull a cell's index below √ε∞.", "check_against_measurements": {"summary": "Against measurements on deposited films, at their measured densities, this method's mean error, and its root-mean-square error in a change, were: Young's modulus 15% high and 31% (9 cases, and 4 with no value); index 31% high and 76% (10 cases, and 7 with no value); dielectric constant κ 4% low and 23% (13 cases, and 1 with no value). Over amorphous materials of all sorts, they were 1% high and 2% for 50 bond lengths, and 1% high and 13% for 53 coordination numbers. The index did no better than predicting no change. No formation energy or thermal conductivity was compared.", "properties": {"Young's modulus": {"bar": "missed, with an error in a change of 31%, against a bar of 22% and 143% for predicting no change", "least_change_taken_as_resolved": "37%"}, "dielectric constant κ": {"bar": "missed, with an error in a change of 23%, against a bar of 15% and 40% for predicting no change", "least_change_taken_as_resolved": "27%"}, "mean bond length": {"bar": "missed, with an error in a change of 2.7% among films, against a bar of 2% and 22% for predicting no change", "least_change_taken_as_resolved": "4%"}, "mean coordination number": {"bar": "missed, with an error in a change of 13% (15% among films), against a bar of 10% and 69% for predicting no change", "least_change_taken_as_resolved": "17%"}}, "failed": {"refractive index": "an error in a change of 76%, against a bar of 3.5% and 18% for predicting no change"}}, "atoms_in_the_cell": {"B": 61, "H": 15, "O": 9, "Si": 24}, "density_g_per_cm3": 1.694, "youngs_modulus_gpa": 75.756, "mean_coordination": 4.819, "mean_bond_length_angstrom": 1.886, "formation_energy_ev_per_atom": -0.12, "pressure_gpa": -2.534, "bulk_modulus_gpa": 42.011, "shear_modulus_gpa": 31.579, "hse06_gap_between_levels_at_gamma_ev": 0.868, "failures": ["It gave no response to a field. Its ε∞ was very uneven or far too large, as a level in the gap can make it, and is left out."], "structure_from_the_learned_potential": {"cubic_cell_side_angstrom": 11.352, "positions_angstrom": {"B": [[1.246, 7.333, 7.789], [6.85, 2.212, 8.389], [8.125, 11.061, 7.746], [10.816, 7.391, 4.806], [7.713, 8.554, 1.277], [1.97, 6.307, 3.603], [9.825, 2.853, 3.433], [7.235, 0.619, 8.97], [1.192, 7.797, 4.246], [0.2, 6.634, 3.315], [7.636, 2.377, 6.782], [9.748, 5.413, 0.513], [9.734, 0.519, 7.604], [2.801, 2.654, 9.944], [1.282, 8.844, 7.107], [1.933, 4.655, 0.047], [9.414, 2.192, 6.927], [6.164, 1.674, 3.199], [7.625, 9.307, 7.991], [0.817, 1.364, 2.056], [8.413, 5.987, 10.758], [8.082, 7.725, 10.93], [6.868, 0.861, 7.217], [2.681, 6.444, 7.6], [9.5, 8.474, 5.02], [8.692, 0.201, 4.648], [7.617, 10.439, 3.533], [2.694, 8.255, 7.919], [3.631, 9.236, 11.327], [10.624, 5.643, 4.441], [7.69, 0.932, 3.472], [11.015, 6.116, 6.061], [9.231, 9.854, 3.978], [6.478, 0.011, 2.714], [0.823, 7.506, 5.951], [9.361, 1.21, 3.166], [6.504, 2.272, 1.588], [8.136, 4.754, 0.582], [6.677, 3.903, 1.016], [10.31, 11.284, 4.024], [8.391, 3.083, 8.255], [2.109, 5.08, 4.917], [10.855, 0.428, 2.511], [2.129, 7.087, 0.135], [2.373, 6.833, 5.266], [0.435, 4.663, 5.457], [9.717, 11.135, 1.403], [9.035, 0.48, 9.228], [7.322, 10.401, 9.362], [8.108, 0.103, 1.968], [10.467, 10.088, 2.66], [5.406, 0.952, 1.812], [0.797, 4.996, 3.737], [8.813, 9.802, 2.144], [1.404, 5.911, 6.417], [9.759, 2.013, 8.659], [9.304, 8.178, 0.915], [8.437, 0.777, 6.305], [8.172, 1.976, 9.609], [7.759, 8.871, 9.718], [6.742, 0.322, 0.977]], "H": [[10.765, 2.404, 9.163], [3.158, 8.671, 8.927], [4.253, 0.927, 1.541], [5.535, 2.197, 4.064], [11.346, 9.32, 2.497], [5.862, 0.404, 6.773], [5.723, 4.299, 0.394], [5.868, 2.828, 8.656], [5.216, 7.627, 2.603], [2.998, 4.293, 4.987], [2.782, 6.377, 2.734], [1.523, 8.872, 3.868], [1.226, 4.646, 1.019], [3.382, 5.631, 8.103], [3.387, 3.102, 9.007]], "O": [[1.805, 1.052, 1.216], [2.755, 10.286, 11.259], [2.734, 1.304, 10.108], [4.984, 9.411, 11.222], [0.865, 7.385, 0.546], [2.443, 5.828, 10.963], [2.184, 3.442, 10.866], [0.447, 0.061, 10.529], [3.171, 7.962, 0.137]], "Si": [[9.871, 3.518, 1.331], [6.699, 7.455, 2.627], [8.059, 2.51, 0.234], [10.295, 5.51, 9.828], [8.937, 4.549, 4.019], [8.118, 5.01, 8.905], [7.335, 5.203, 2.461], [6.286, 8.28, 6.659], [0.099, 0.579, 5.501], [7.489, 8.51, 4.587], [10.178, 11.114, 10.762], [7.499, 4.106, 5.793], [11.179, 10.247, 7.064], [9.28, 8.688, 7.069], [0.402, 3.237, 2.807], [7.194, 6.076, 7.019], [10.769, 2.868, 5.454], [3.829, 7.902, 6.35], [10.946, 7.57, 8.89], [6.552, 9.83, 0.049], [10.846, 6.94, 1.442], [1.939, 0.302, 11.115], [9.557, 6.287, 7.384], [9.785, 8.874, 10.406]]}}, "structure_relaxed_by_dft": {"cubic_cell_side_angstrom": 11.352, "positions_angstrom": {"B": [[1.207, 7.39, 7.847], [6.887, 2.16, 8.397], [8.131, 11.004, 7.738], [10.837, 7.43, 4.788], [7.711, 8.555, 1.292], [1.95, 6.374, 3.519], [9.852, 2.874, 3.424], [7.269, 0.555, 8.97], [1.16, 7.848, 4.155], [0.178, 6.667, 3.269], [7.669, 2.331, 6.776], [9.787, 5.347, 0.547], [9.761, 0.427, 7.561], [2.673, 2.744, 9.97], [1.349, 8.881, 7.023], [1.941, 4.729, 0.152], [9.463, 2.149, 6.886], [6.135, 1.684, 3.175], [7.574, 9.257, 7.989], [0.758, 1.414, 1.998], [8.383, 5.926, 10.791], [8.05, 7.669, 10.958], [6.893, 0.825, 7.219], [2.611, 6.486, 7.814], [9.533, 8.542, 5.019], [8.671, 0.182, 4.676], [7.623, 10.474, 3.589], [2.629, 8.306, 7.999], [3.666, 9.281, 11.297], [10.659, 5.68, 4.443], [7.666, 0.956, 3.535], [11.086, 6.162, 6.053], [9.25, 9.86, 3.925], [6.451, 11.339, 2.727], [0.871, 7.568, 5.899], [9.294, 1.269, 3.21], [6.734, 1.885, 1.399], [8.187, 4.675, 0.624], [6.797, 3.673, 1.275], [10.289, 11.337, 3.968], [8.431, 3.04, 8.237], [2.16, 5.192, 4.88], [10.728, 0.524, 2.407], [2.095, 7.154, 0.152], [2.346, 6.94, 5.124], [0.498, 4.718, 5.456], [9.663, 11.114, 1.322], [9.106, 0.444, 9.201], [7.237, 10.32, 9.358], [8.099, 0.226, 1.974], [10.437, 10.14, 2.583], [5.359, 0.91, 1.85], [0.825, 5.027, 3.725], [8.784, 9.791, 2.118], [1.545, 5.998, 6.393], [9.819, 1.96, 8.617], [9.265, 8.077, 0.9], [8.467, 0.715, 6.312], [8.236, 1.926, 9.571], [7.736, 8.82, 9.737], [6.667, 0.209, 0.96]], "H": [[10.825, 2.337, 9.138], [3.107, 8.81, 8.961], [4.216, 0.977, 1.565], [5.506, 2.363, 3.92], [0.017, 9.44, 2.389], [5.879, 0.381, 6.778], [5.706, 3.809, 0.775], [5.907, 2.78, 8.672], [5.245, 7.587, 2.748], [3.078, 4.431, 4.911], [2.732, 6.43, 2.619], [1.451, 8.94, 3.787], [1.255, 4.775, 1.128], [3.174, 5.779, 8.581], [3.189, 3.236, 9.013]], "O": [[1.766, 0.981, 1.21], [2.911, 10.414, 11.171], [2.574, 1.39, 10.054], [5.03, 9.316, 11.195], [0.801, 7.436, 0.498], [2.462, 5.889, 11.047], [2.162, 3.491, 10.995], [0.443, 11.286, 10.523], [3.092, 8.07, 0.178]], "Si": [[10.035, 3.419, 1.273], [6.731, 7.446, 2.653], [8.209, 2.584, 0.144], [10.287, 5.548, 9.86], [8.992, 4.569, 4.05], [8.154, 4.972, 8.927], [7.403, 5.203, 2.472], [6.2, 8.273, 6.682], [0.123, 0.621, 5.417], [7.47, 8.54, 4.647], [10.173, 11.014, 10.731], [7.61, 4.105, 5.846], [11.205, 10.24, 6.92], [9.184, 8.588, 7.043], [0.454, 3.267, 2.79], [7.173, 6.076, 7.096], [10.795, 2.917, 5.424], [3.723, 7.781, 6.408], [10.853, 7.567, 8.825], [6.597, 9.761, 0.02], [10.835, 6.922, 1.413], [1.914, 0.309, 11.082], [9.573, 6.186, 7.351], [9.726, 8.81, 10.375]]}}, "run_times": ["melt and quenches on learned NEPs in LAMMPS, and an anneal on PET-MAD-S 1.6, 6 runs (109 to 114 atoms): 2,849 to 3,878 s each on 4 vCPUs (AMD EPYC, Intel Xeon).", "r²SCAN+rVV10 relaxation in VASP, 6 runs (109 to 114 atoms): 940 to 1,607 s each on 16 vCPUs (AMD EPYC).", "r²SCAN response to a field in VASP, 4 runs (109 to 114 atoms): 1,043 to 2,151 s each on 16 vCPUs (AMD EPYC, Intel Xeon).", "r²SCAN response to a field in VASP (again, by damped steps, as the Born charges had missed their sum rule), 3 runs (109 to 114 atoms): 3,063 to 7,120 s each on 16 vCPUs (AMD EPYC).", "r²SCAN+rVV10 force constants in VASP, 4 runs (109 to 114 atoms): 741 to 1,851 s each on 16 vCPUs (AMD EPYC).", "r²SCAN+rVV10 elastic constants in VASP, 6 runs (109 to 114 atoms): 912 to 1,518 s each on 16 vCPUs (AMD EPYC, Intel Xeon).", "HSE06 levels in VASP, 4 runs (109 to 114 atoms): 72 to 135 s each on 16 vCPUs (AMD EPYC).", "r²SCAN optical spectrum in VASP, 4 runs (109 to 114 atoms): 352 to 511 s each on 16 vCPUs (AMD EPYC).", "r²SCAN response to a field in VASP (again, by damped steps, as the Born charges had missed their sum rule), with no result: 6,869 s on 16 vCPUs (AMD EPYC)."]}